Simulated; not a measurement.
{"material": "Cmc2₁ WP₂(010) on Fd-3m MgCu₂(100)", "family": "joints between two conductors", "design": {"substrate": "MgCu2", "film": "WP2", "fit": 1}, "method": "One abrupt interface between two stoichiometric slabs in vacuum, at 0 K, with the film strained to the substrate. Indices are on the axes of each space group's standard setting. Each crystal was relaxed beforehand in r²SCAN+rVV10 in VASP. The learned potential PET-MAD ranked its faces and endings, and with D3 chose the arrangement, and but for magnetic metals and some other magnets set the film's thinning and inner displacements and each slab's far face, which DFT holds as they are. r²SCAN+rVV10 in our DFT code (PAW, 480 eV, dipole correction) relaxed up to 6 Å on each side of the interface, and the same atoms of each slab alone, for up to three pairs of endings. The values are those of the pair with the highest work of separation less the cost of its two cuts, which is the potential's less what the bare slabs gain in DFT.", "check_against_measurements": {"summary": "The works were compared with published values for 30 pairs. The 6 pairs of solid elements, whose values rest on estimated surface energies, were 0.27 J/m² off (root mean square), but the 24 of a metal on a carbide, nitride or boride, mostly measured as liquid drops and then raised by 28% (the median by which the solid metals' calculated surface energies exceed their liquids' measured surface tensions), were 1.3 J/m² too high on average, and their differences hardly beat predicting none (1.15 against 1.26 J/m²). The work functions of 41 faces, nearly all of elements, were 0.31 eV off, and 0.11 eV too low on average. Works between other compounds, and the distance, are unchecked. About a fifth of the library was added after this comparison: most of its magnets, ordered alloys and semimetals, every crystal of over 24 atoms, and those with Pr, Nd or a noble gas.", "properties": {"work of separation": {"bar": "missed, with an error in a change of 1.18 J/m², against a bar of 0.45 and 1.44 for predicting no change", "least_change_taken_as_resolved": "1.45 J/m²"}, "contact potential": {"bar": "missed, with an error in a change of 0.41 eV, against a bar of 0.30 and 0.82 for predicting no change", "least_change_taken_as_resolved": "0.45 eV"}}}, "warnings": ["Nothing tests how far the two crystals would react in time, or whether this interface could be grown. Other faces, endings or oxygen contents can give very different values."], "substrate": {"formula": "MgCu2", "space_group": "Fd-3m", "lattice_lengths_A": [6.94, 6.94, 6.94], "face": "(100)", "cells_in_the_ending": 1, "outer_planes_before_relaxing": "Cu₂, Mg at 0.9 Å, Cu₂ at 1.7 Å, Mg at 2.6 Å", "on_the_relaxed_bare_face": "each element's outermost atom lies at a depth of 0.0 Å for Cu and 0.6 Å for Mg", "bare_work_function_eV": 4.29}, "film": {"formula": "WP2", "space_group": "Cmc2_1", "lattice_lengths_A": [3.172, 11.144, 4.972], "face": "(010)", "cells_in_the_ending": 1, "outer_planes_before_relaxing": "P, WP at 1.3 Å", "on_the_relaxed_bare_face": "each element's outermost atom lies at a depth of 0.0 Å for P and 1.4 Å for W", "note": "The lattice lengths are the unstrained crystal's, and the bare levels the strained film's.", "bare_work_function_eV": 5.04}, "fit": "3 cells of WP₂(010) on 2 of MgCu₂(100), with [001] along [011], in 48.2 Å² and 96 atoms; the film is strained by +3.1% and −1.3% in the plane and −0.4% along its normal", "values": {"work_of_separation_J_per_m2": 2.32, "shortest_distance_across_A": 2.42, "contact_potential_eV": 0.75}, "standard_errors": {"work_of_separation_J_per_m2": 0.04, "contact_potential_eV": 0.28, "shortest_distance_across_A": 0.11}, "definitions": {"work_of_separation_J_per_m2": "The energy to part the interface into two relaxed slabs, with the film still strained.", "shortest_distance_across_A": "The shortest distance between an atom of the substrate and one of the film.", "contact_potential_eV": "The film's work function less the substrate's, on the bare faces that join.", "standard_errors": "Rough allowances for tied endings, a field in a slab, charge in r²SCAN's bands or a semimetal's gap on the k-mesh. They aren't statistical, and leave out the method's own error."}, "search": ["the learned potential PET-MAD, with D3's dispersion, relaxed 32 placings of 2 pairs of endings, and has a work of separation of 2.60 J/m² for this one", "MgCu₂ ends, before relaxing and in one cell of its face, in Cu₂, Mg at 0.9 Å, Cu₂ at 1.7 Å, Mg at 2.6 Å", "WP₂ ends, before relaxing and in one cell of its face, in P, WP at 1.3 Å"], "other_endings": ["in the same DFT with MgCu₂ ending in Mg, Cu₂ at 0.9 Å, Mg at 1.7 Å, Cu₂ at 2.6 Å, which ranks 0.09 J/m² behind: contact potential +1.32 eV and work of separation 2.24 J/m², with a bare work function of 3.73 eV for MgCu₂ and P–Cu nearest across (its joined cell's furthest atom, of Cu, moved 0.46 Å)", "another pair of endings ties with the first, in this ranking or in the potential's alone, so its values could have come first"], "bonding": "shortest distance across 2.42 Å (P–Cu, the film's atom first); contacts within 1.17 times their covalent radii and 0.7 Å of both atoms' shortest: P–Cu 18.7 per nm² at 2.42–2.65 Å, P–Mg 4.2 per nm² at 2.44 Å, W–Cu 8.3 per nm² at 2.74–2.90 Å", "structure": {"cell_A": [[4.907, 0.0, 0.0], [0.0, 9.814, 0.0], [0.0, 0.0, 40.96]], "symbols": "Mg Cu Cu Mg Cu Cu Mg Cu Cu Mg Cu Cu Mg Cu Cu Mg Cu Cu Mg Cu Cu Mg Cu Cu Mg Cu Cu Mg Cu Cu Mg Cu Cu Mg Cu Cu Mg Cu Cu Mg Cu Cu P W P P W P P W P P W P P W P P W P P W P P W P P W P P W P P W P P W P P W P P W P P W P P W P P W P P W P", "substrate_atoms": 42, "positions_from_the_learned_potential_A": [[2.45, 9.81, 6.68], [0.0, 3.66, 7.44], [0.0, 1.24, 7.44], [2.45, 2.45, 8.31], [3.68, 9.81, 9.14], [1.22, 9.81, 9.15], [4.9, 2.45, 10.02], [2.45, 1.22, 10.87], [2.45, 3.68, 10.87], [4.91, 9.81, 11.74], [1.23, 2.45, 12.58], [3.68, 2.45, 12.58], [2.45, 9.81, 13.44], [0.0, 3.69, 14.27], [0.01, 1.22, 14.33], [2.38, 2.44, 15.13], [3.64, 9.81, 15.98], [1.24, 0.0, 16.15], [4.78, 2.66, 16.71], [2.71, 1.26, 17.86], [2.51, 3.67, 17.69], [2.45, 4.9, 6.68], [0.0, 8.57, 7.44], [0.0, 6.15, 7.44], [2.45, 7.36, 8.31], [3.68, 4.9, 9.14], [1.22, 4.9, 9.15], [4.9, 7.36, 10.02], [2.45, 6.13, 10.87], [2.45, 8.59, 10.87], [4.91, 4.91, 11.74], [1.23, 7.36, 12.58], [3.68, 7.36, 12.58], [2.42, 4.91, 13.41], [0.02, 8.6, 14.33], [0.0, 6.13, 14.27], [2.38, 7.37, 15.13], [3.51, 4.91, 15.82], [1.09, 4.91, 16.13], [4.78, 7.16, 16.71], [2.51, 6.15, 17.7], [2.71, 8.56, 17.86], [2.83, 4.91, 34.28], [1.59, 3.28, 32.88], [4.58, 4.91, 32.93], [2.17, 4.92, 31.17], [4.02, 6.55, 31.01], [0.55, 4.91, 29.78], [3.02, 6.57, 28.68], [1.57, 4.9, 27.48], [4.61, 6.52, 27.23], [2.16, 6.52, 25.69], [4.02, 4.9, 25.43], [0.57, 6.56, 24.23], [3.03, 4.91, 23.12], [1.58, 3.31, 21.9], [4.6, 4.91, 21.65], [2.16, 4.91, 19.95], [4.01, 6.59, 19.93], [0.37, 4.91, 18.5], [2.83, 8.19, 34.28], [1.59, 6.55, 32.88], [4.58, 8.18, 32.93], [2.17, 8.19, 31.17], [4.02, 0.01, 31.01], [0.55, 8.19, 29.78], [3.02, 0.03, 28.68], [1.57, 8.17, 27.48], [4.61, 9.8, 27.23], [2.16, 9.79, 25.69], [4.02, 8.17, 25.43], [0.57, 0.02, 24.23], [3.01, 8.16, 23.15], [1.57, 6.52, 21.9], [4.62, 8.14, 21.75], [2.15, 8.19, 20.14], [4.01, 0.01, 20.09], [0.44, 8.32, 18.77], [2.83, 1.64, 34.28], [1.59, 0.01, 32.88], [4.58, 1.64, 32.93], [2.17, 1.64, 31.17], [4.02, 3.28, 31.01], [0.55, 1.64, 29.78], [3.02, 3.3, 28.68], [1.57, 1.63, 27.48], [4.61, 3.25, 27.23], [2.16, 3.25, 25.69], [4.02, 1.63, 25.43], [0.57, 3.29, 24.23], [3.01, 1.66, 23.15], [1.57, 0.01, 21.96], [4.62, 1.69, 21.75], [2.15, 1.64, 20.14], [4.01, 3.24, 19.93], [0.44, 1.5, 18.76]], "relaxed_positions_A": [[2.45, 9.81, 6.68], [0.0, 3.66, 7.44], [0.0, 1.24, 7.44], [2.45, 2.45, 8.31], [3.68, 9.81, 9.14], [1.22, 9.81, 9.15], [4.9, 2.45, 10.02], [2.45, 1.22, 10.87], [2.45, 3.68, 10.87], [4.91, 9.81, 11.74], [1.23, 2.45, 12.58], [3.68, 2.45, 12.58], [2.45, 9.81, 13.47], [0.01, 3.69, 14.3], [0.01, 1.22, 14.35], [2.4, 2.44, 15.18], [3.66, 9.82, 16.03], [1.25, 0.0, 16.17], [4.81, 2.64, 16.78], [2.67, 1.25, 17.89], [2.52, 3.65, 17.73], [2.45, 4.9, 6.68], [0.0, 8.57, 7.44], [0.0, 6.15, 7.44], [2.45, 7.36, 8.31], [3.68, 4.9, 9.14], [1.22, 4.9, 9.15], [4.9, 7.36, 10.02], [2.45, 6.13, 10.87], [2.45, 8.59, 10.87], [4.91, 4.91, 11.74], [1.23, 7.36, 12.58], [3.68, 7.36, 12.58], [2.43, 4.91, 13.44], [0.01, 8.6, 14.35], [0.01, 6.13, 14.3], [2.4, 7.38, 15.18], [3.55, 4.91, 15.88], [1.12, 4.91, 16.16], [4.81, 7.18, 16.78], [2.52, 6.17, 17.73], [2.67, 8.57, 17.89], [2.82, 4.92, 34.38], [1.58, 3.28, 32.97], [4.57, 4.91, 33.02], [2.16, 4.92, 31.27], [4.01, 6.55, 31.1], [0.55, 4.91, 29.87], [3.01, 6.57, 28.78], [1.56, 4.9, 27.57], [4.6, 6.52, 27.32], [2.15, 6.52, 25.78], [4.02, 4.9, 25.53], [0.57, 6.56, 24.32], [3.02, 4.91, 23.21], [1.55, 3.29, 21.99], [4.59, 4.91, 21.74], [2.13, 4.91, 20.03], [4.0, 6.58, 20.0], [0.4, 4.91, 18.55], [2.82, 8.19, 34.38], [1.58, 6.55, 32.97], [4.57, 8.19, 33.02], [2.16, 8.19, 31.27], [4.01, 0.01, 31.1], [0.55, 8.19, 29.87], [3.01, 0.03, 28.78], [1.56, 8.17, 27.57], [4.6, 9.8, 27.32], [2.15, 9.79, 25.78], [4.02, 8.17, 25.53], [0.57, 0.02, 24.32], [2.99, 8.17, 23.25], [1.55, 6.53, 21.99], [4.6, 8.15, 21.84], [2.14, 8.17, 20.22], [3.99, 0.0, 20.15], [0.46, 8.32, 18.86], [2.82, 1.64, 34.38], [1.58, 0.01, 32.97], [4.57, 1.64, 33.02], [2.16, 1.64, 31.27], [4.01, 3.28, 31.1], [0.55, 1.64, 29.87], [3.01, 3.3, 28.78], [1.56, 1.63, 27.57], [4.6, 3.25, 27.32], [2.15, 3.25, 25.78], [4.02, 1.63, 25.53], [0.57, 3.29, 24.32], [2.99, 1.65, 23.25], [1.54, 0.01, 22.04], [4.6, 1.68, 21.84], [2.14, 1.65, 20.22], [4.0, 3.24, 20.0], [0.46, 1.5, 18.86]], "largest_force_eV_per_A": 0.021}, "run_times": ["structure search with the learned potential PET-MAD and D3 (96 atoms): 117 s on 16 vCPUs (Intel Xeon).", "r²SCAN+rVV10 relaxation of a slab in our DFT code, 5 runs (42 to 96 atoms): 69 to 750 s each on 16 vCPUs (Intel Xeon).", "r²SCAN+rVV10 single point of a slab in our DFT code, 5 runs (42 to 96 atoms): 75 to 731 s each on 16 vCPUs (Intel Xeon)."]}